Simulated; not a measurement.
{"formula": "LaGa3Al", "space_group": "I4mm", "property": "relaxed structure and formation energy", "method": {"name": "r²SCAN", "program": "dft", "known_error": "On alloys and other crystals with few anions or none in our tests, it missed measured formation enthalpies by 0.05 eV per atom and volumes by 1.5% on average. Its competing phases and elements may have used any of our builds. Put on one zero, their energies agreed within 0.13 meV per atom in nine of ten, but about one magnetic run in fifty ended in another state."}, "notes": ["A learned potential took the relaxation's first steps, and DFT finished it. No distortion of lower symmetry was looked for, except any that an order of spins or orbitals brings, so the crystal may be unstable against one.", "The hull is built from a list of measured and predicted phases of these elements, in the same method. Most of those were relaxed by a learned potential and then loosely by DFT, which in a few left the potential's cell as it was.", "The states at the Fermi level are averaged over about 0.1 eV.", "A label such as Ga1 counts that element's sites, in the structure's order.", "The formation energy is relative to double hcp La, α-Ga and fcc Al.", "Our list of phases has no other structure of this formula, so none was compared."], "structure": {"cell": {"a": 4.527, "c": 10.112}, "sites": [["La", "2a", 0, 0, 0], ["Ga", "2a", 0, 0, 0.3822], ["Ga", "4b", 0, 0.5, 0.253], ["Al", "2a", 0, 0, 0.6293]], "relaxed_in": "r²SCAN", "before_relaxation": {"source": "a calculated one from the Alexandria database", "space_group": "I4mm", "cell": {"a": 4.502, "c": 10.374}, "sites": [["La", "2a", 0, 0, 0], ["Ga", "2a", 0, 0, 0.3864], ["Ga", "4b", 0, 0.5, 0.2542], ["Al", "2a", 0, 0, 0.6285]]}}, "values": {"formation_energy_eV_per_atom": -0.524, "energy_above_hull_meV_per_atom": 31, "cohesive_energy_eV_per_atom": 3.73, "band_gap_eV": 0.0, "states_at_fermi_level_per_eV_per_atom": 0.33, "unenhanced_sommerfeld_coefficient_mJ_per_K2_per_mol_of_atoms": 0.78, "density_g_per_cm3": 6.01, "volume_Å3_per_atom": 20.72, "magnetic_order": "none", "dimensions_of_bonding": 3, "is_polar": true, "nearest_neighbours_Å": {"Ga–Al": 2.5, "La–Ga": 3.37}, "neighbours": {"La": "12 Ga (4 at 3.37 and 8 at 3.42 Å) and 4 Al at 3.46 Å", "Ga1": "1 Al at 2.50 Å, 4 Ga at 2.61 Å and 4 La at 3.42 Å", "Ga2": "2 Al at 2.59 Å, 2 Ga at 2.61 Å and 4 La (2 at 3.37 and 2 at 3.42 Å) [4 more Ga at 3.20 Å]", "Al": "5 Ga (1 at 2.50 and 4 at 2.59 Å) and 4 La at 3.46 Å"}, "lowest_mixture_of_other_formulas": [{"formula": "LaGa2Al2", "space_group": "I4/mmm", "share_of_atoms": 0.5, "formation_energy_eV_per_atom": -0.551, "structure_is_from": "the Materials Project"}, {"formula": "LaGa3", "space_group": "C2/m", "share_of_atoms": 0.267, "formation_energy_eV_per_atom": -0.682, "structure_is_by_analogy": true}, {"formula": "LaGa6", "space_group": "C2/m", "share_of_atoms": 0.233, "formation_energy_eV_per_atom": -0.419, "structure_is_from": "our own calculations"}], "energy_above_that_mixture_meV_per_atom": 31}, "notes_on_the_results": {"notes": ["No lower state came from starting with parallel or opposed spins."]}, "run_times": {"relaxation_and_ground_state": ["The learned potential PET-MAD, first guess at the structure, which DFT may not use (5 atoms): 15 s on 4 vCPUs (AMD EPYC).", "r²SCAN single point, 10 runs: from 8 s (5 atoms, 400 k-points, light settings) to 25 s (10 atoms, 216 k-points, spin-polarised, light settings) on 4 vCPUs (AMD EPYC), summing to 2.2 min.", "r²SCAN single point (10 atoms, 256 k-points, spin-polarised, light settings): 8 s on 16 vCPUs (AMD EPYC).", "r²SCAN relaxation, 2 runs (5 atoms, 5 steps): 14 s (400 k-points) and 24 s (864 k-points) on 4 vCPUs (AMD EPYC).", "r²SCAN single point with band energies (5 atoms, 432 k-points, bands at 199 k-points): 9 s on 4 vCPUs (AMD EPYC).", "Together these used 15 vCPU-minutes."]}}